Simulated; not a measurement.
{"formula": "SrBi2Ta2O9", "space_group": "Aea2", "property": "refractive index and optical absorption", "method": {"name": "r²SCAN by independent particles, moved to HSE06's gap, without excitons, local fields, phonons or spin–orbit coupling", "program": "dft", "known_error": "In our tests on 54 crystals with direct gaps over 1.2 eV, it missed the refractive index measured below the gap by 3% on average, while Abbe numbers were about a quarter too high, and absorption near the edge was often only half the measured."}, "notes": ["If p, d or f levels of Bi form a band edge, spin–orbit coupling mixes them, which can brighten a weak or forbidden transition, though not one that parity forbids, and can shrink the spread between polarisations.", "The onsets share the error of HSE06's gap. In our tests on 25 oxides of early transition metals to which it gave 2 to 4 eV, HSE06 missed the measured gap, mostly an edge of absorption, by 0.4 eV on average, and was usually too wide."], "structure": {"cell": {"a": 5.554, "b": 25.159, "c": 5.585}, "sites": [["Sr", "4a", 0, 0, 0], ["Bi", "8b", -0.0065, 0.2003, 0.1081], ["Ta", "8b", -0.0004, 0.0833, 0.5016], ["O", "4a", 0, 0, 0.4866], ["O", "8b", -0.0113, 0.158, 0.477], ["O", "8b", 0.2384, 0.076, 0.2304], ["O", "8b", 0.2405, 0.4256, 0.2508], ["O", "8b", 0.2545, 0.2499, 0.8035]], "relaxed_in": "r²SCAN", "starting_structure": "a calculated one from the Open Quantum Materials Database"}, "values": {"refractive_index_at_long_wavelengths": 2.18, "electronic_permittivity": 4.74, "refractive_index_at_589_nm": 2.24, "refractive_index_at_589_nm_by_polarisation": {"along a": 2.23, "along b": 2.23, "along c": 2.25}, "birefringence_at_long_wavelengths": 0.02, "birefringence_at_589_nm": 0.023, "abbe_number": 28, "onset_of_direct_absorption_at_1_per_μm_eV": 4.74, "onset_above_band_gap_eV": 1.01, "onset_of_direct_absorption_at_10_per_μm_eV": 5.16, "direct_absorption_at_589_nm_per_μm": 0, "efficiency_of_an_ideal_solar_cell_0.5_μm_thick_by_direct_absorption_percent": 0.0}, "measured": ["Measured on SrBi2Ta2O9 (Cmc21): electronic permittivity 5.3.", "Measured on SrBi2Ta2O9 (Cmc21): refractive index 2.25 (film, at 1064 nm)."], "ground_state": {"method": "r²SCAN", "program": "dft", "energy_above_hull_meV_per_atom": 5, "magnetic_order": "none"}, "notes_on_the_results": {"notes": ["Every transition is moved up by 0.96 eV, which makes the least direct gap 3.83 eV, as in HSE06. The band gap in HSE06 is 3.73 eV, and without phonons nothing is absorbed between the two.", "The transition across r²SCAN's least direct gap, at Γ, is forbidden or nearly so: its Kane energy 2|p|²/m is under 0.01 eV. The first transition at that point whose mean Kane energy is 1 eV or more lies 1.20 eV higher.", "Direct absorption that is under 1 per μm, but can still matter in a thick piece, begins at the least direct gap of 3.83 eV.", "Some polarisation reaches 1 per μm at 4.72 eV, and at 4.99 eV all of them do, a spread of 0.26 eV. By axis, it is first reached at 4.93 eV along a, 4.72 eV along b and 4.99 eV along c.", "Up to 11 eV, the mean ε₂, smoothed, has a peak of 8.6 at 6.5 eV.", "The remaining notes are on the crystal's structure and ground state.", "The crystal lies 5 meV per atom above another structure of this formula, a measured one (COD 1525918) in space group Cmc2_1.", "Without spin–orbit coupling, a wide gap in r²SCAN of an oxide of Bi is typically within about 10% of the measured edge of absorption."]}, "run_times": {"this_property": ["HSE06 single point with band energies (28 atoms, 32 k-points, bands at 2 k-points): 87 s on 16 vCPUs (AMD EPYC).", "r²SCAN single point with independent-particle optics, 2 runs (28 atoms, 48 k-points): 75 s (1 k-point for the optics, 74 empty bands) and 18 min (114 empty bands) on 4 vCPUs (AMD EPYC).", "Together these used 1.7 vCPU-hours."]}}